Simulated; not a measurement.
{"formula": "LiBa2B5O10", "space_group": "P2_1/m", "property": "relaxed structure and formation energy", "method": {"name": "r²SCAN", "program": "dft", "known_error": "On oxides and halides in our tests, it missed measured formation enthalpies by 0.07 eV per atom and volumes by 1% on average. Its competing phases and elements may have used any of our builds. Put on one zero, their energies agreed within 0.13 meV per atom in nine of ten, but about one magnetic run in fifty ended in another state."}, "notes": ["A learned potential took the relaxation's first steps, and DFT finished it. No distortion of lower symmetry was looked for, except any that an order of spins or orbitals brings, so the crystal may be unstable against one.", "The hull is built from a list of measured and predicted phases of these elements, in the same method. Most of those were relaxed by a learned potential and then loosely by DFT, which in a few left the potential's cell as it was.", "A label such as B1 counts that element's sites, in the structure's order.", "The formation energy is relative to bcc Li, bcc Ba, α-rhombohedral B and O₂ molecules.", "Our list of phases has no other structure of this formula, so none was compared.", "The gap in r²SCAN is typically 20 to 30% too narrow, by our tests."], "values": {"formation_energy_eV_per_atom": -2.848, "energy_above_hull_meV_per_atom": 0, "cohesive_energy_eV_per_atom": 6.46, "band_gap_eV": 5.52, "gap_is_direct": false, "least_direct_gap_eV": 5.79, "density_g_per_cm3": 3.93, "volume_Å3_per_atom": 11.65, "magnetic_order": "none", "dimensions_of_bonding": 3, "is_polar": false, "nearest_neighbours_Å": {"B–O": 1.33, "Li–O": 1.86, "Ba–O": 2.65}, "neighbours": {"Li": "4 O (1 at 1.86 and 3 at 1.92 Å) [LiO₄ tetrahedron, angles 104 to 120°]", "Ba": "9 O at 2.65 to 3.32 Å [2 more O at 3.50 to 3.59 Å]", "B1 and B2": "3 O at 1.33 to 1.41 Å", "B3": "4 O (1 at 1.46 and 3 at 1.48 Å)", "O1": "1 B at 1.34 Å, 1 Li at 1.86 Å and 2 Ba at 2.91 Å", "O2": "2 B at 1.46 Å (119° apart) and 1 Li at 1.92 Å", "O3": "1 B at 1.33 Å and 3 Ba (1 at 2.65, 1 at 2.67 and 1 at 2.75 Å)", "O4": "2 B at 1.38 and 1.48 Å (128° apart), 1 Li at 1.92 Å and 1 Ba at 3.03 Å", "O5": "2 B at 1.41 and 1.48 Å (118° apart) and 2 Ba at 2.84 and 2.93 Å", "O6": "2 B at 1.39 and 1.48 Å (121° apart) and 2 Ba at 2.98 and 3.32 Å"}, "shortest_distances_of_other_pairs_Å": {"Ba–B": 3.21, "Li–Ba": 3.59}, "lowest_mixture_of_other_formulas": [{"formula": "BaB2O4", "space_group": "P2_1/c", "share_of_atoms": 0.778, "formation_energy_eV_per_atom": -2.903, "structure_is_from": "our own calculations"}, {"formula": "LiBO2", "space_group": "I-42d", "share_of_atoms": 0.222, "formation_energy_eV_per_atom": -2.562, "structure_is_from": "the Materials Project"}], "energy_above_that_mixture_meV_per_atom": -21}, "structure": {"cell": {"a": 4.416, "b": 14.581, "c": 6.719, "beta": 104.31}, "sites": [["Li", "2e", 0.0125, 0.25, 0.0229], ["Ba", "4f", 0.3338, 0.5885, 0.6966], ["B", "2e", 0.2334, 0.25, 0.4974], ["B", "4f", 0.0484, 0.5796, 0.1779], ["B", "4f", 0.44, 0.1637, 0.8239], ["O", "2e", 0.0529, 0.25, 0.3053], ["O", "2e", 0.3775, 0.25, 0.9167], ["O", "4f", 0.1715, 0.5131, 0.3096], ["O", "4f", 0.2201, 0.6454, 0.1052], ["O", "4f", 0.2779, 0.0868, 0.8973], ["O", "4f", 0.3319, 0.1678, 0.5974]], "relaxed_in": "r²SCAN", "before_relaxation": {"source": "a calculated one from the Materials Project", "space_group": "P2_1/m", "cell": {"a": 4.468, "b": 14.874, "c": 6.777, "beta": 104.22}, "sites": [["Li", "2e", 0.009, 0.25, 0.021], ["Ba", "4f", 0.3339, 0.587, 0.6982], ["B", "2e", 0.2284, 0.25, 0.4949], ["B", "4f", 0.0504, 0.5808, 0.1803], ["B", "4f", 0.4379, 0.1646, 0.8198], ["O", "2e", 0.0392, 0.25, 0.3061], ["O", "2e", 0.3774, 0.25, 0.9125], ["O", "4f", 0.17, 0.5138, 0.309], ["O", "4f", 0.2237, 0.6456, 0.1088], ["O", "4f", 0.2747, 0.0891, 0.8937], ["O", "4f", 0.3318, 0.1688, 0.5935]]}}, "notes_on_the_results": {"notes": ["Through its 4 O, Li shares edges with 2 Ba, and corners with 7 B. Through its 9 O, Ba shares edges with 1 Li, 5 Ba and 3 B, and corners with 1 Ba and 8 B. Through its 3 O, B1 shares edges with 2 Ba, and corners with 1 Li, 2 Ba and 2 B (B–O–B 121°). Through its 3 O, B2 shares an edge with 1 Ba, and corners with 1 Li, 4 Ba and 2 B (B–O–B 118 to 128°). Through its 4 O, B3 shares an edge with 1 Ba, and corners with 2 Li, 3 Ba and 4 B (B–O–B 118 to 128°).", "The BaB₂O₄ in the mixture lies 8 meV per atom below a measured form, which is in space group R3c (COD 2015570).", "The relaxed crystal is itself among the listed phases, one from the Materials Project, and the Materials Project or the COD lists a sample in its space group.", "No moments survive from a start with parallel spins.", "The band gap is indirect, from a point near k = (0.41, 0, −0.16) to Γ. The least direct gap lies at Γ. Here k is in the reciprocal axes of the conventional cell."]}, "run_times": {"relaxation_and_ground_state": ["The learned potential PET-MAD, first guess at the structure, which DFT may not use (36 atoms): 16 s on 4 vCPUs (AMD EPYC).", "r²SCAN single point, 2 runs (36 atoms): 15 s (24 k-points, spin-polarised) and 18 s (108 k-points) on 16 vCPUs (AMD EPYC).", "r²SCAN relaxation (36 atoms, 24 k-points, 6 steps): 16 s on 16 vCPUs (AMD EPYC).", "r²SCAN single point with band energies, 3 runs (36 atoms, 24 k-points): from 10 s (bands at 21 k-points) to 18 s (bands at 65 k-points) on 16 vCPUs (AMD EPYC), summing to 39 s.", "Together these used 25 vCPU-minutes."]}}